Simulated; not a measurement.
{"series": "surface segregation, as the crystal changes (dopant: Zn; its sublattice: cation sites; face: (001)-β2(2×4); cover: none)", "what_changes": "the crystal", "about": "These values are gathered from the members' own records, and the series may have further members that aren't given here. A pair of members is compared in the methods that have both. The methods disagree on it if two put it in opposite orders, each by more than any stated margin, and it's otherwise too close to tell if one is within that margin. Signs are counted likewise. A percentage is null where the mean size is within the margin. Agreement between methods doesn't show that they're right.", "quantities": [{"quantity": "the segregation energy from a deep layer to the lowest site in the outermost layer of the atoms that it replaces, with any cover left in place, in eV", "methods_and_checks": ["Plane-wave PAW DFT on slabs in the DFT code, with no zero-point terms. The structures were relaxed with r²SCAN+rVV10, and any other method is a single point on those. This sort of step missed our check against measurements. Against 6 measured segregation enthalpies on Si(001) and Ge(001), r²SCAN+rVV10 was off by 0.29 eV on average (53% of their mean size), and too low in 4. On the same structures the error was 0.30 eV (53%) in HSE06-D3(BJ), 0.26 eV (47%) in rev-vdW-DF2, 0.28 eV (51%) in RPBE. Of 9 differences over 0.3 eV between those cases, r²SCAN+rVV10 had the right sign in 8, and was off by 0.39 eV (72%) on average. The references are all one laboratory's, from growth that may not have reached equilibrium, and no compound was checked. RPBE has no dispersion term, so can put a state that dispersion binds, as it does a large adsorbed molecule, far too high. The methods' agreement is therefore also counted without it. "], "members": [{"member": "GaAs", "note": "Its own record lists a doubt. The program warned of one of its states in HSE06-D3(BJ).", "r²SCAN+rVV10": -0.23, "HSE06-D3(BJ)": -0.45, "rev-vdW-DF2": -0.06, "RPBE": -0.11}, {"member": "InAs", "note": "Its own record lists a doubt. The program warned of one of its states in HSE06-D3(BJ).", "r²SCAN+rVV10": -0.18, "HSE06-D3(BJ)": -0.37, "rev-vdW-DF2": 0.0, "RPBE": -0.08}], "agreement": {"margin": 0.03, "all methods but RPBE": {"on_each_member's_sign": {"agree": 1, "disagree": 0, "too_close_to_tell": 1}, "on_each_pair's_order": {"agree": 1, "disagree": 0}}, "all methods": {"on_each_member's_sign": {"agree": 1, "disagree": 0, "too_close_to_tell": 1}, "on_each_pair's_order": {"agree": 0, "disagree": 0, "too_close_to_tell": 1}}, "HSE06-D3(BJ) against r²SCAN+rVV10": {"on_each_member's_sign": {"agree": 2, "disagree": 0}, "on_each_pair's_order": {"agree": 1, "disagree": 0}, "mean_difference": -0.205, "mean_absolute_difference_as_percent_of_the_mean_size": 100.0, "mean_absolute_difference_in_changes_between_members_as_percent_of_their_mean_size": 60.0}, "rev-vdW-DF2 against r²SCAN+rVV10": {"on_each_member's_sign": {"agree": 1, "disagree": 0, "too_close_to_tell": 1}, "on_each_pair's_order": {"agree": 1, "disagree": 0}, "mean_difference": 0.175, "mean_absolute_difference_as_percent_of_the_mean_size": 85.4, "mean_absolute_difference_in_changes_between_members_as_percent_of_their_mean_size": 20.0}, "RPBE against r²SCAN+rVV10": {"on_each_member's_sign": {"agree": 2, "disagree": 0}, "on_each_pair's_order": {"agree": 0, "disagree": 0, "too_close_to_tell": 1}, "mean_difference": 0.11, "mean_absolute_difference_as_percent_of_the_mean_size": 53.7, "mean_absolute_difference_in_changes_between_members_as_percent_of_their_mean_size": 40.0}}}, {"quantity": "the segregation energy from a deep layer to the lowest site in the second outermost layer of the atoms that it replaces, with any cover left in place, in eV", "methods_and_checks": ["Plane-wave PAW DFT on slabs in the DFT code, with no zero-point terms. The structures were relaxed with r²SCAN+rVV10, and any other method is a single point on those. This sort of step missed our check against measurements. Against 6 measured segregation enthalpies on Si(001) and Ge(001), r²SCAN+rVV10 was off by 0.29 eV on average (53% of their mean size), and too low in 4. On the same structures the error was 0.30 eV (53%) in HSE06-D3(BJ), 0.26 eV (47%) in rev-vdW-DF2, 0.28 eV (51%) in RPBE. Of 9 differences over 0.3 eV between those cases, r²SCAN+rVV10 had the right sign in 8, and was off by 0.39 eV (72%) on average. The references are all one laboratory's, from growth that may not have reached equilibrium, and no compound was checked. RPBE has no dispersion term, so can put a state that dispersion binds, as it does a large adsorbed molecule, far too high. The methods' agreement is therefore also counted without it. "], "members": [{"member": "GaAs", "note": "Its own record lists a doubt. The program warned of one of its states in HSE06-D3(BJ).", "r²SCAN+rVV10": -0.16, "HSE06-D3(BJ)": -0.37, "rev-vdW-DF2": 0.03, "RPBE": -0.02}, {"member": "InAs", "note": "Its own record lists a doubt. The program warned of one of its states in HSE06-D3(BJ).", "r²SCAN+rVV10": -0.11, "HSE06-D3(BJ)": -0.27, "rev-vdW-DF2": 0.06, "RPBE": -0.02}], "agreement": {"margin": 0.03, "all methods but RPBE": {"on_each_member's_sign": {"agree": 0, "disagree": 1, "too_close_to_tell": 1}, "on_each_pair's_order": {"agree": 0, "disagree": 0, "too_close_to_tell": 1}}, "all methods": {"on_each_member's_sign": {"agree": 0, "disagree": 1, "too_close_to_tell": 1}, "on_each_pair's_order": {"agree": 0, "disagree": 0, "too_close_to_tell": 1}}, "HSE06-D3(BJ) against r²SCAN+rVV10": {"on_each_member's_sign": {"agree": 2, "disagree": 0}, "on_each_pair's_order": {"agree": 1, "disagree": 0}, "mean_difference": -0.185, "mean_absolute_difference_as_percent_of_the_mean_size": 137.0, "mean_absolute_difference_in_changes_between_members_as_percent_of_their_mean_size": 100.0}, "rev-vdW-DF2 against r²SCAN+rVV10": {"on_each_member's_sign": {"agree": 0, "disagree": 1, "too_close_to_tell": 1}, "on_each_pair's_order": {"agree": 0, "disagree": 0, "too_close_to_tell": 1}, "mean_difference": 0.18, "mean_absolute_difference_as_percent_of_the_mean_size": 133.3, "mean_absolute_difference_in_changes_between_members_as_percent_of_their_mean_size": 40.0}, "RPBE against r²SCAN+rVV10": {"on_each_member's_sign": {"agree": 0, "disagree": 0, "too_close_to_tell": 2}, "on_each_pair's_order": {"agree": 0, "disagree": 0, "too_close_to_tell": 1}, "mean_difference": 0.115, "mean_absolute_difference_as_percent_of_the_mean_size": 85.2, "mean_absolute_difference_in_changes_between_members_as_percent_of_their_mean_size": 100.0}}}]}